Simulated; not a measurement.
{"property": "how strain changes a point defect's energies", "host": "rock-salt TaC", "formula": "TaC", "defect": "Hf on a site of Ta", "symbol": "Hf_Ta", "method": "Plane-wave PAW DFT, in a supercell of 128 sites with 6×6×6 k-points, Methfessel–Paxton smearing of 0.2 eV and the defect's own symmetry, at 0 K and without vibrations, dispersion or spin–orbit coupling. It started on that site and was rattled and relaxed, and no other site was searched. PBEsol relaxed the atoms to 0.005 eV/Å without strain, and to 0.01 at each strain of the series. r²SCAN and RPBE each moved the atoms again, without strain. Each method has its own lattice and elastic constants, and its cutoff's middle is 390 eV in PBEsol, 450 eV in r²SCAN and 390 eV in RPBE. Each relaxed cell was searched for lower electronic states of that symmetry. A strained one starts from the unstrained structure and magnetic order, so another form may come lower under strain. Dipoles come from the stress less the perfect supercell's, averaged over the defect's own symmetry.", "known_error": "On about 4×4×4 k-points the main method (PBEsol, or RPBE in Fe, Co and Ni) missed 63 measured volumes of solutes and vacancies in elemental metals by just over 25% of their mean size on average, with every clear sign right, which narrowly fails a mark that was set beforehand. It was worst in iron and for both vacancies that were checked, whose contractions came out about twice the measured ones. No compound was checked. The series' departures from straight lines depend on the k-mesh, and are unsure.", "definitions": "Strain and stress are positive in tension. The conventional cell's a lies along x and its b in the plane of x and y, and tensors are listed as xx, yy, zz, yz, xz and xy. The elastic dipole is minus the formation energy's slope in the strain, with the atoms' chemical potentials fixed. The relaxation volume is that energy's slope in the pressure, where 1 Å³ is 6.24 meV/GPa. It's the crystal's change of volume at a fixed number of sites. An atom's listed neighbours are only its nearest, and may leave out bonds that are over about a tenth longer. Under biaxial strain the crystal is a film on the named plane with a free face, and under uniaxial stress a bar along the named direction with free sides, both by linear elasticity.", "notes": [], "host_crystal": {"space_group": "Fm-3m", "a_b_c_Å": {"PBEsol": [4.439, 4.439, 4.439], "r²SCAN": [4.462, 4.462, 4.462], "RPBE": [4.495, 4.495, 4.495]}, "volume_per_atom_Å3": {"PBEsol": 10.93, "r²SCAN": 11.1, "RPBE": 11.36}, "bulk_modulus_GPa": {"PBEsol": 341, "r²SCAN": 336, "RPBE": 310}, "elastic_constants_in_PBEsol_GPa": {"C11": 774, "C12": 125, "C44": 185}}, "structure_in_PBEsol": {"point_group_within_0.04_Å": "m-3m", "in_words": "One Hf has 6 C at 2.25 Å, and lies on a site of Ta, which in the perfect crystal has 6 neighbours at a mean 2.22 Å.", "nearest_atoms_Å": ["Hf 0.00 0.00 0.00", "C 2.25 0.00 0.00", "C 0.00 0.00 -2.25", "C 0.00 0.00 2.25", "C 0.00 -2.25 0.00", "C 0.00 2.25 0.00", "C -2.25 0.00 0.00"]}, "Bader_charges_and_volumes_in_PBEsol": "Hf +1.87 e and 10.6 Å³; the perfect host's C -1.86 e and 10.9 Å³; the perfect host's Ta +1.86 e and 10.9 Å³", "elastic_dipole_eV": {"PBEsol": [4.5, 4.5, 4.5, 0.0, 0.0, 0.0], "r²SCAN": [4.8, 4.8, 4.8, 0.0, 0.0, 0.0], "RPBE": [4.6, 4.6, 4.6, 0.0, 0.0, 0.0]}, "relaxation_volume_Å3": {"PBEsol": 2.1, "r²SCAN": 2.3, "RPBE": 2.4}, "slopes_of_the_formation_energy": {"meV_per_%_of_biaxial_strain": {"(0 0 1)": {"PBEsol": -76, "r²SCAN": -79, "RPBE": -76}}, "meV_per_%_of_strain_under_uniaxial_stress": {"[1 0 0]": {"PBEsol": -33, "r²SCAN": -33, "RPBE": -32}}}, "agreement_of_the_methods": "Each of the defect's volumes and slopes has 3 methods. Of the 3 that aren't close to zero, they agree on every sign, and their range is a median 4% of the largest size.", "series_in_PBEsol": {"hydrostatic_pressure": {"volume_change_%": [-1.5, 0.0, 1.5], "pressure_GPa": [5.29, 0.0, -4.95], "defect": {"change_in_formation_energy_meV": [68, 0, -68], "mean_distance_from_Hf_to_its_6_nearest_C_Å": [2.236, 2.248, 2.259]}}, "biaxial_strain_on_(0 0 1)": {"strain_%": [-2.0, -1.0, 0.0, 1.0, 2.0], "stress_GPa": [-19.39, -9.12, 0.0, 8.07, 15.18], "volume_change_per_unit_strain": 1.68, "defect": {"change_in_formation_energy_meV": [149, 75, 0, -76, -150], "mean_distance_from_Hf_to_its_6_nearest_C_Å": [2.221, 2.234, 2.248, 2.261, 2.274]}}, "uniaxial_stress_along_[1 0 0]": {"strain_%": [-1.0, 0.0, 1.0], "stress_GPa": [-7.78, 0.0, 7.0], "volume_change_per_unit_strain": 0.72, "defect": {"change_in_formation_energy_meV": [32, 0, -34], "mean_distance_from_Hf_to_its_6_nearest_C_Å": [2.242, 2.248, 2.253]}}}, "run_times": ["PBEsol relaxation, in the DFT code (128 atoms): 47 s on 32 vCPUs (AMD EPYC).", "PBEsol relaxation and search for lower states of the perfect supercell, in the DFT code (128 atoms): 142 s on 32 vCPUs (Intel Xeon).", "PBEsol relaxation and search for lower states, in the DFT code (128 atoms): 2,388 s on 32 vCPUs (Intel Xeon).", "PBEsol relaxations and searches for lower states under strain of the perfect supercell, in the DFT code, 3 runs (128 atoms): 517 to 1,836 s each on 32 vCPUs (AMD EPYC, Intel Xeon).", "PBEsol relaxations and searches for lower states under strain, in the DFT code, 3 runs (128 atoms): 1,138 to 3,575 s each on 32 vCPUs (AMD EPYC, Intel Xeon).", "r²SCAN relaxation and search for lower states of the perfect supercell, in the DFT code (128 atoms): 193 s on 32 vCPUs (AMD EPYC).", "r²SCAN relaxation and search for lower states, in the DFT code (128 atoms): 952 s on 32 vCPUs (Intel Xeon).", "RPBE relaxation and search for lower states of the perfect supercell, in the DFT code (128 atoms): 167 s on 32 vCPUs (Intel Xeon).", "RPBE relaxation and search for lower states, in the DFT code (128 atoms): 583 s on 32 vCPUs (Intel Xeon)."]}